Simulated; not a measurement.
{"formula": "Tl3CuF6", "space_group": "R-3m", "property": "effective masses", "method": {"name": "r²SCAN without spin–orbit coupling or phonons, as the bare bands' conductivity masses, averaged over each edge's carriers at 300 K", "program": "The DFT code and BoltzTraP2 26.3.1"}, "notes": ["A carrier's mass is the harmonic mean over directions.", "The distance to the next band is the least at one k-point, among the states within 0.1 eV of the edge.", "Spin–orbit coupling on its heavy atoms can change the masses markedly.", "The moments are held in their order, which a real crystal may have lost at 300 K. Another order, even of nearly the same energy, can halve or double a heavy mass.", "Values are capped at 50 mₑ. A heavier mass is only rough, and the interpolation's noise can make it far too light.", "The remaining notes are on the crystal's structure and ground state.", "r²SCAN can choose the wrong magnetic order, or give one to a crystal that really has none."], "caution": "Some of these results are doubtful; see the notes after them.", "values": {"electron_mass_mₑ": 8.6, "electron_masses_by_direction_mₑ": {"in the ab plane": 5.8, "along c": "over 50"}, "electron_density_of_states_mass_mₑ": 22, "effective_density_of_conduction_states_at_300_K_per_cm3": 2.6e+21, "distance_to_the_next_conduction_band_of_its_spin_eV": 0.0, "hole_mass_mₑ": 0.67, "hole_masses_by_direction_mₑ": {"in the ab plane": 0.88, "along c": 0.45}, "hole_density_of_states_mass_mₑ": 1.8, "effective_density_of_valence_states_at_300_K_per_cm3": 5.8e+19, "distance_to_the_next_valence_band_of_its_spin_eV": 0.77}, "structure": {"cell": {"a": 5.963, "c": 17.211}, "sites": [["Tl", "3a", 0, 0, 0], ["Tl", "6c", 0, 0, 0.2281], ["Cu", "3b", 0, 0, 0.5], ["F", "18h", 0.1539, 0.8461, 0.562]], "relaxed_in": "r²SCAN", "starting_structure": "a calculated one from the Open Quantum Materials Database"}, "ground_state": {"method": "r²SCAN", "program": "dft", "energy_above_hull_meV_per_atom": 56, "magnetic_order": "antiferromagnetic", "kind_of_order_is_decided_in_this_method": false}, "notes_on_the_results": {"notes": ["Electrons: 5.78 mₑ in the ab plane and 320 along c, with a harmonic mean of 8.59. Their density-of-states mass, with all bands and valleys, is 21.9 mₑ. Two bands of one spin meet at the edge, to within 5 meV.", "The gap of these bands, 0.85 eV, is well under HSE06's, 1.75, but HSE06 can overstate the gaps of such compounds, so either may be the nearer.", "The magnetic cell is twice as large as the crystal's primitive cell. That folds the bands, so the next band can be the same one, brought from another wavevector.", "The remaining notes are on the crystal's structure and ground state.", "The crystal's relaxation began in space group Fm-3m with 10 atoms in the primitive cell, and didn't keep that symmetry.", "The magnetic order is undecided, since the states that were compared may fill their orbitals differently.", "Without a U, the gap in r²SCAN of a compound with moments on an open d shell can be several times too narrow."], "on_the_method": {"known_error": "We have no test on magnets or on bands as narrow as its electrons', whose masses depend strongly on the functional, and whose real carriers often hop as small polarons."}}, "run_times": {"this_property": ["r²SCAN single point with band energies, 6 runs (20 atoms, 196 k-points, spin-polarised): from 13 s (bands at 28 k-points) to 2.6 min (bands at 320 k-points) on 16 vCPUs (Intel Xeon), summing to 5.8 min.", "BoltzTraP2, band interpolation and Boltzmann transport (20 atoms, 8 bands, 305 irreducible k-points): 5 s on 4 vCPUs (Intel Xeon).", "Together these used 92 vCPU-minutes."]}}